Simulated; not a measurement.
{"formula": "Y2PdPtGa4", "space_group": "Amm2", "property": "Bader charges", "method": {"name": "r²SCAN, with Bader's analysis of the density", "program": "our DFT code", "known_error": "In our tests on over 100 crystals, our DFT code's and VASP's mean charges of an element differed by 0.01 e in the median, and by about 0.3 e at most, in perchlorates, where our DFT code's match a calculation with all the electrons."}, "notes": ["Sites are numbered by element in the order of the structure's list, and are given only where an element's atoms differ by 0.05 e or more.", "A Bader charge is not an oxidation state: in a salt it's usually smaller, and in an alloy it also counts how the atoms share the space.", "Our own script averages the atoms' charges, and gives any maximum of the density on a bond between two like atoms of a non-metal or metalloid to those atoms.", "Electrons between the atoms, as in an electride, count as an atom's unless the density has a maximum there.", "The values leave out spin–orbit coupling."], "values": {"mean_charges_e": {"Y": 1.7, "Pd": -1.2, "Pt": -1.65, "Ga": -0.14}, "charges_of_unlike_sites_e": {"Ga1": -0.18, "Ga2": -0.09}, "mean_basin_volumes_Å3": {"Y": 15.2, "Pd": 21.7, "Pt": 24.7, "Ga": 17.4}}, "structure": {"cell": {"a": 6.597, "b": 4.384, "c": 10.131}, "sites": [["Y", "2a", 0, 0, 0], ["Y", "2b", 0.5, 0, 0.174], ["Pd", "2a", 0, 0, 0.2888], ["Pt", "2b", 0.5, 0, 0.8847], ["Ga", "4c", 0.195, 0, 0.7154], ["Ga", "4c", 0.3033, 0, 0.4573]], "relaxed_in": "r²SCAN", "starting_structure": "a calculated one from the Open Quantum Materials Database"}, "ground_state": {"method": "r²SCAN", "program": "our DFT code", "energy_above_hull_meV_per_atom": 2, "magnetic_order": "none"}, "run_times": {"this_property": ["Our DFT code, r²SCAN single point with Bader charges (8 atoms, 600 k-points): 45 s on 4 vCPUs (AMD EPYC)."]}}